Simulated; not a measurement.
{"formula": "HfTiRu2H6", "space_group": "Amm2", "property": "magnetic ground state among collinear orders", "method": {"name": "r²SCAN", "program": "dft", "known_error": "On metals with no moment on V to Ni or in an f shell in our tests, it told rightly whether a magnet has a net moment or is an antiferromagnet in 4 of 7, gave moments to 7 of 18 that have no magnetic order, and made weak magnets' moments several times too large. Its competing phases and elements may have used any of our builds. Put on one zero, their energies agreed within 0.13 meV per atom in nine of ten, but about one magnetic run in fifty ended in another state."}, "notes": ["The moments are spins alone, and a site's is that within a sphere whose radius is about 0.4 of its atom's shortest bond.", "The values leave out spin–orbit coupling."], "caution": "Some of these results are doubtful; see the notes after them.", "structure": {"cell": {"a": 4.431, "b": 3.566, "c": 10.435}, "sites": [["Hf", "2a", 0, 0, 0], ["Ti", "2b", 0.5, 0, 0.2525], ["Ru", "2a", 0, 0, 0.7144], ["Ru", "2b", 0.5, 0, 0.5468], ["H", "2a", 0, 0, 0.2146], ["H", "2b", 0.5, 0, 0.0471], ["H", "4c", 0.24, 0, 0.4299], ["H", "4c", 0.2801, 0, 0.8217]], "relaxed_in": "r²SCAN", "starting_structure": "a calculated one, made by putting other elements into a structure from the Materials Project or the Crystallography Open Database and relaxing it with the learned potential PET-OMat"}, "values": {"magnetic_order": "antiferromagnetic", "kind_of_order_is_decided_in_this_method": false, "net_moment_μB_per_formula_unit": 0.0, "site_moments_μB": {"Ti": [0.16, -0.16]}, "list_of_orders": [{"order": "the ground state's order (spins opposed in all of the Ti–Ti pairs at 5.51 Å)", "energy_meV_per_magnetic_atom": -2.0}, {"order": "parallel spins", "energy_meV_per_magnetic_atom": 0}, {"order": "no moments", "energy_meV_per_magnetic_atom": 1.7}]}, "ground_state": {"method": "r²SCAN", "program": "dft", "energy_above_hull_meV_per_atom": 31}, "notes_on_the_results": {"notes": ["By their coarse meshes of k-points, the list's energies can be several meV off.", "The magnetic order is undecided, since the lowest states are too close to rank with confidence. The values are for one of them. Spins are parallel out to 4.43 Å, and opposed in all of the Ti–Ti pairs at 5.51 Å and in none at 5.69 Å. The spins form alternating (001) layers, 5.2 Å apart. DFT often gives a metal weak moments that the real one lacks, so this one's may not be real.", "This is the lowest state found from seven collinear starts. The list's distances and energies, per Ti, are from rougher runs with fewer k-points, on the structure relaxed from parallel spins. With the full k-points, and relaxed only where that promised a gain, this state lies 0.4 meV per Ti below parallel spins. Relaxing this order promised next to no gain, so its structure is the one to which the parallel start relaxed."]}}